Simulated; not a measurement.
{"formula": "Rb2GaSb2", "space_group": "Pnma", "property": "band gap", "method": {"name": "HSE06, without phonons or spin–orbit coupling, but for the values that name the coupling", "program": "dft", "known_error": "In our tests on 150 semiconductors to which it gave 1 to 4 eV, HSE06 missed the measured gap by 0.3 eV on average, and was up to about 1 eV too narrow in ionic ones."}, "notes": ["HSE06's band edges were sought on its k-mesh, at points where the ground state's bands lie at or near their edges, and where its own levels pointed to a narrower gap. So a place that symmetry doesn't fix is usually taken from those bands, and is only rough.", "The change that spin–orbit coupling makes to the gap is from HSE06 made self-consistent with it.", "Coordinates of k are in the reciprocal axes of the conventional cell."], "values": {"band_gap_eV": 1.46, "gap_type": "indirect, but nearly direct", "valence_top_at": "near k = (0, 0, 0.36)", "conduction_bottom_at": "near k = (0, 0, 0.17)", "least_direct_gap_eV": 1.47, "least_direct_gap_at": "near k = (0, 0, 0.22)", "band_gap_with_spin_orbit_eV": 1.45, "least_direct_gap_with_spin_orbit_eV": 1.47}, "structure": {"cell": {"a": 15.417, "b": 10.709, "c": 9.229}, "sites": [["Rb", "8d", 0.0192, 0.0337, 0.2205], ["Rb", "8d", 0.2278, 0.5345, 0.6102], ["Ga", "4c", 0.0921, 0.25, 0.6037], ["Ga", "4c", 0.3182, 0.25, 0.7797], ["Sb", "4c", 0.1537, 0.25, 0.8623], ["Sb", "4c", 0.1936, 0.25, 0.3833], ["Sb", "4c", 0.3619, 0.25, 0.5087], ["Sb", "4c", 0.434, 0.25, 0.986]], "relaxed_in": "r²SCAN+rVV10", "starting_structure": "a measured one from the Crystallography Open Database"}, "ground_state": {"method": "r²SCAN+rVV10", "program": "dft", "energy_above_hull_meV_per_atom": 0, "band_gap_eV": 1.13, "band_gap_with_spin_orbit_eV": 1.13, "magnetic_order": "none"}, "notes_on_the_results": {"notes": ["At their nearest, the two edges' k-points lie 0.13 Å⁻¹ apart."]}, "run_times": {"this_property": ["HSE06 single point with band energies, 2 runs (40 atoms, 4 k-points): 68 s (bands at 3 k-points) and 1.7 min (bands at 9 k-points) on 32 vCPUs (Intel Xeon).", "HSE06+SOC single point with band energies (40 atoms, 4 k-points, bands at 3 k-points): 13 min on 32 vCPUs (Intel Xeon).", "Together these used 8.5 vCPU-hours."]}}